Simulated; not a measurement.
{"formula": "Hf2TiNi3PdAs4", "space_group": "Pm", "property": "orbital make-up of the electronic states", "method": {"name": "r²SCAN, with Löwdin's projections of the states", "program": "our DFT code", "known_error": "In our tests on 61 crystals, our DFT code and VASP agreed within 0.05 eV on a centre and 1 point on a share nine times in ten, but another choice of orbitals often changes a share by 10 to 60% of itself, and typically moves a centre by 0.1 eV, or by 0.3 for an early metal's d and 0.7 for a metal's p."}, "notes": ["Our DFT code projects the states on free atoms' orbitals, made orthogonal by Löwdin's method, and our own script averages over energy, so counts and shares are approximate.", "A shell's centre is the mean energy of the middle 80% of its filled states, over all its element's atoms, and its marks are the means around their 10% and 90% points. Its count includes its share of the bonds, so a formally empty shell has one too.", "Energies are from the Fermi level, and states are counted down to −12 eV, or −17 for Hf 5d, Ti 3d, As 4s and As 4p. A shell may have gaps between its marks, so its centre is a mean and needn't be a level. Weight in a distant band can pull a mark far out, and the centre too.", "Densities of states are of both spins, and are converged to about 5%, except beside narrow peaks and in dips. Those at the Fermi level are averaged over about 0.1 eV, so beside a steep edge they take in its tail.", "The rest of the states lies in shells that aren't named, such as most elements' outer s, or in no orbital, as between the atoms. Most metals' empty p shells aren't projected on, so their neighbours' counts and shares take in part of that weight.", "These states are calculated without spin–orbit coupling, which would split Hf 5d."], "values": {"filled_shells": {"Hf 5d": {"electrons_per_atom": 3.2, "centre_eV": -3.36, "lower_mark_eV": null, "upper_mark_eV": -0.8}, "Ti 3d": {"electrons_per_atom": 2.9, "centre_eV": -2.39, "lower_mark_eV": -6.2, "upper_mark_eV": -0.6}, "Ni 3d": {"electrons_per_atom": 8.9, "centre_eV": -2.35, "lower_mark_eV": -4.2, "upper_mark_eV": -1.0}, "Pd 4d": {"electrons_per_atom": 9.1, "centre_eV": -4.1, "lower_mark_eV": -5.8, "upper_mark_eV": -2.0}, "As 4s": {"electrons_per_atom": 1.5, "centre_eV": -12.33, "lower_mark_eV": -13.3, "upper_mark_eV": -8.1}, "As 4p": {"electrons_per_atom": 3.8, "centre_eV": -4.51, "lower_mark_eV": -6.7, "upper_mark_eV": -1.5}}, "states_at_the_fermi_level_per_eV_per_atom": 0.17, "mean_states_per_eV_per_atom_in_ranges_from_the_fermi_level": {"−1.5 to 0 eV": 0.61, "−0.3 to 0 eV": 0.16, "0 to 0.3 eV": 0.51, "0 to 1.5 eV": 0.62}, "shares_at_the_fermi_level_percent": {"Hf 5d": 28, "Ni 3d": 28, "Ti 3d": 23, "As 4p": 12, "Pd 4d": 3, "As 4s": 1, "the rest": 5}, "states_at_the_fermi_level_per_eV_per_atom_of_its_element": {"Hf 5d": 0.26, "Ti 3d": 0.42, "Ni 3d": 0.17, "Pd 4d": 0.063, "As 4s": 0.005, "As 4p": 0.058}}, "structure": {"cell": {"a": 6.438, "b": 3.779, "c": 7.186, "beta": 90.76}, "sites": [["Hf", "1a", 0, 0, 0], ["Hf", "1a", 0.4945, 0, 0.8528], ["Ti", "1b", 0.557, 0.5, 0.4761], ["Ni", "1a", 0.4183, 0, 0.225], ["Ni", "1a", 0.8826, 0, 0.6163], ["Ni", "1b", 0.6644, 0.5, 0.1098], ["Pd", "1b", 0.1766, 0.5, 0.7262], ["As", "1a", 0.2741, 0, 0.519], ["As", "1a", 0.7867, 0, 0.3031], ["As", "1b", 0.2844, 0.5, 0.0778], ["As", "1b", 0.7814, 0.5, 0.789]], "relaxed_in": "r²SCAN", "starting_structure": "a calculated one from the Open Quantum Materials Database"}, "ground_state": {"method": "r²SCAN", "program": "our DFT code", "energy_above_hull_meV_per_atom": 33, "magnetic_order": "none"}, "notes_on_the_results": {"notes": ["Part of Hf 5d lies far down, among the s bands, which pull its lower mark down to −8.8 eV, so that isn't given as a value.", "Within 1.5 eV of the Fermi level the density of states, per eV and atom and averaged over about 0.1 eV, is highest (1.05) at −0.70 eV. Within 1.5 eV of the Fermi level it is lowest (0.15) at −0.05 eV."]}, "run_times": {"this_property": ["Our DFT code, r²SCAN single point with density of states (11 atoms, 270 k-points, 1,530-point k-mesh for the density of states): 3.0 min on 16 vCPUs (Intel Xeon)."]}}